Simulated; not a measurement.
{"title": "SiH₂Cl* → SiH₂* + Cl*, at the two atoms of one dimer (Ge–SiH₂Cl and Ge–Cl) on Ge(001)-2×1", "sort": "decomposition of an adsorbed fragment", "process": "epitaxy on Ge from the vapour, or its doping, pretreatment or contamination", "equation": "SiH₂Cl* → SiH₂* + Cl*", "surface": "Ge(001)-2×1: rows of dimers, eight to a cell. It is clean but for the reacting site. The site is the two atoms of one dimer (Ge and Ge), of which the first bears SiH₂Cl and the second Cl. In the equation, * marks a group on the surface.", "series": [{"series": "decomposition of an adsorbed fragment, as the crystal changes (reaction: SiH₂Cl* → SiH₂* + Cl*; face: (001)-2×1; cover of the other sites: none; site: the two atoms of one dimer; other atom's group: Cl)", "what_changes": "the crystal", "here": "Ge, at the two atoms of one dimer (Ge–SiH₂Cl and Ge–Cl)"}, {"series": "decomposition of an adsorbed fragment, as the reaction changes (crystal: Ge; face: (001)-2×1; cover of the other sites: none; site: the two atoms of one dimer; other atom's group: Cl)", "what_changes": "the reaction", "here": "SiH₂Cl* → SiH₂* + Cl*, at the two atoms of one dimer (Ge–SiH₂Cl and Ge–Cl)"}, {"series": "decomposition of an adsorbed fragment, as the site changes (reaction: SiH₂Cl* → SiH₂* + Cl*; crystal: Ge; face: (001)-2×1; cover of the other sites: none; other atom's group: Cl)", "what_changes": "the site", "here": "at the two atoms of one dimer (Ge–SiH₂Cl and Ge–Cl)"}, {"series": "decomposition of an adsorbed fragment, as the site's atoms change (reaction: SiH₂Cl* → SiH₂* + Cl*; crystal: Ge; face: (001)-2×1; cover of the other sites: none; site: the two atoms of one dimer; other atom's group: Cl)", "what_changes": "the site's atoms", "here": "at the two atoms of one dimer (Ge–SiH₂Cl and Ge–Cl)"}, {"series": "decomposition of an adsorbed fragment, as the strain changes (reaction: SiH₂Cl* → SiH₂* + Cl*; crystal: Ge; face: (001)-2×1; cover of the other sites: none; other atom's group: Cl; at the two atoms of one dimer (Ge–SiH₂Cl and Ge–Cl))", "what_changes": "the strain", "here": "none"}], "method": {"slab": "The slab has 7 atomic layers, and was built at the bulk's r²SCAN+rVV10 lattice constants. Its lowest two layers are held, as is the underside's ending of H. The top's reconstruction and cover were chosen, and weren't tested against others. For this record DFT relaxed all but the 64 held atoms of the slab's 149 (Ge₁₁₂SiH₃₄Cl₂), in a periodic cell of 16.00 by 16.00 Å at 90° (2.56 nm²) that is 25 Å high.", "dft": "Plane-wave PAW DFT in our DFT code, with a cutoff of 510 eV (around which the plane waves fade out), the single k-point (0.25, 0.25), Gaussian smearing of 0.02 eV and a dipole correction. Structures were converged on r²SCAN+rVV10's own forces, to 0.03 eV/Å unless a doubt says otherwise, by our optimiser, in which a learned potential only chooses the next point. Each energy is then a single point with a search for lower electronic states, magnetic ones included. The values in HSE06-D3(BJ), rev-vdW-DF2 and RPBE are such single points on r²SCAN+rVV10's structures, and not those methods' own minima or saddles. RPBE has no dispersion term, so can put a state that dispersion binds, as it does a large adsorbed molecule, far too high.", "search": "Paths were searched with the potential PET-MAD (PET-MAD-S 1.6, learned from r²SCAN without spin), with D3(BJ) added. From 7 choices of reacting atoms it relaxed 98 poses with the bonds half made, tried to climb from 8 of them to saddles, and drove the bonds from 10 other starts, and found 9 paths, repeats included. The choices were of these sorts: the group's Cl moves to a surface Ge atom that is two bonds from its site, and its Si atom bonds to a surface Ge atom that is bonded to its site; the group's Cl moves to a surface Ge atom that is two bonds from its site, and its Si atom bonds to a surface Ge atom that is two bonds from its site; the group's Cl moves to a surface Ge atom that is three or more bonds from its site, and its Si atom bonds to a surface Ge atom that is bonded to its site; the group's Cl moves to a surface Ge atom that is three or more bonds from its site, and its Si atom bonds to a surface Ge atom that is two bonds from its site. 2 of the lowest paths were then tried in DFT. The record gives one that runs downhill from the gas if there is one, and otherwise the lowest, preferring those without side reactions. Each saddle has a negative curvature in DFT, and was followed down on both sides. A lower path, or another reaction altogether, may exist.", "zero_point_terms": "They are harmonic, from the vibrations of 13 atoms at and around the reacting bonds, with all the others held. Each is for r²SCAN+rVV10's own states, and needn't suit a method whose value is between others.", "warnings": "The optimiser's points go through the program's interface for dynamics, which can warn of a trajectory's energy whenever the search jumps to an unrelated structure. A real change of electronic state at a given structure shows against its single point, and is then listed as a doubt."}, "known_errors": ["This sort of step missed our check against measurements. Against a barrier that we estimated from the measured lifetime of SiH₃ on Si(001) and an assumed prefactor, with zero-point terms added and the lowest of our mechanisms, r²SCAN+rVV10 was 0.34 eV too low (36% of its size). On the same structures the error was 0.34 eV (37%) in HSE06-D3(BJ), 0.53 eV (56%) in rev-vdW-DF2, 0.40 eV (43%) in RPBE.", "In 94 random steps of this kind, a second search with two to four times the tries found a path more than 0.1 eV lower, or one with no barrier, in 6, where barriers averaged 1.0 eV. Six slower ones hadn't ended, and neither search can find a mechanism that wasn't among its routes.", "On our structures, mostly of non-metals, VASP's single points repeated 133 of r²SCAN+rVV10's barriers to 0.008 eV on average (1% of their mean size), and 159 reaction energies to 0.012 eV (1%). A finer k-mesh moved such values by under 0.01 eV on average (under 1%), and by 0.17 eV at most.", "Energies are electronic ones, extrapolated to no smearing, with no zero-point, thermal or entropy terms and no spin–orbit coupling. They hold for this slab and coverage, and the slab's size wasn't varied for this case."], "doubts": ["Some of these results are doubtful; see the notes after them."], "reacting_bonds": {"site_and_mechanism": "the group's Cl moves to a surface Ge atom that is three or more bonds from its site, and its Si atom bonds to a surface Ge atom that is two bonds from its site", "bonds_to_form": ["Cl147–Ge10", "Si146–Ge7"], "bonds_to_break": ["Si146–Cl147"]}, "outcome": "One saddle was found on the path.", "values": [{"quantity": "barrier", "definition": "The energy of the saddle less that of the surface before the step. The path itself starts 0.56 eV above the latter, and no barrier between those two was calculated.", "eV": {"r²SCAN+rVV10": 1.39, "HSE06-D3(BJ)": 1.57, "rev-vdW-DF2": 1.18, "RPBE": 1.45}, "agreement": "The slab's 3 methods with dispersion span 0.39 eV, or 28% of r²SCAN+rVV10's value.", "zero_point_term_to_add_eV": {"r²SCAN+rVV10": -0.03}}, {"quantity": "reverse barrier", "definition": "The energy of the saddle less that of the path's end.", "eV": {"r²SCAN+rVV10": 0.9, "HSE06-D3(BJ)": 0.92, "rev-vdW-DF2": 0.41, "RPBE": 0.65}, "agreement": "The slab's 3 methods with dispersion span 0.51 eV, or 57% of r²SCAN+rVV10's value.", "zero_point_term_to_add_eV": {"r²SCAN+rVV10": -0.02}}, {"quantity": "reaction energy", "definition": "The energy of the path's end less that of the surface before the step. It's negative where the step releases energy. The product is the minimum in which this path ends, relaxed again from a start with unpaired spins, and may not be the lowest.", "eV": {"r²SCAN+rVV10": 0.49, "HSE06-D3(BJ)": 0.65, "rev-vdW-DF2": 0.76, "RPBE": 0.8}, "agreement": "The slab's 3 methods with dispersion agree on the sign, and span 0.27 eV, or 55% of r²SCAN+rVV10's value. RPBE, without dispersion, has the same sign as r²SCAN+rVV10.", "zero_point_term_to_add_eV": {"r²SCAN+rVV10": -0.02}}, {"quantity": "reaction energy to the lowest product found", "definition": "The same equation's energy, to the lowest product of a separate search over sites and conformers, which was built by rule and relaxed by DFT. No path to that product was calculated. This case's series take this value. Its route or site, before it relaxed: the group's Si atom bridges to a Ge atom of the next dimer along the row, and what it loses takes that dimer's other atom. In it Ge15 is bonded to Ge27, Si146, Ge16 and Ge31; Ge16 is bonded to Cl147, Ge28, Ge32 and Ge15; Si146 is bonded to H149, H148, Ge11 and Ge15; Cl147 is bonded to Ge16.", "eV": {"r²SCAN+rVV10": 0.02, "HSE06-D3(BJ)": 0.08, "rev-vdW-DF2": 0.14, "RPBE": 0.15}, "agreement": "The slab's 3 methods with dispersion agree on the sign, and span 0.12 eV."}], "rate_constants": {"about": "log₁₀ of rates in s⁻¹ over one saddle at one site, by harmonic transition-state theory. Each takes its method's energies, and r²SCAN+rVV10's quantum vibrations of the atoms that the zero-point terms cover, with those under 50 cm⁻¹ raised to that. The spread is that of the methods with dispersion. It isn't the whole error, since tunnelling, other paths, anharmonic motion and the other atoms' entropy are left out. None is given where a barrier is too low for the theory, or from a molecule that the method binds by under 3kT. They haven't been checked against measurements, and aren't rates of growth or etching.", "tables": [{"of": "From the surface before the step over the saddle.", "rates": [{"celsius": 300, "log10_per_second": {"r²SCAN+rVV10": 0.2, "HSE06-D3(BJ)": -1.4, "rev-vdW-DF2": 2.0, "RPBE": -0.3}, "spread_in_decades": 3.4}, {"celsius": 400, "log10_per_second": {"r²SCAN+rVV10": 2.0, "HSE06-D3(BJ)": 0.6, "rev-vdW-DF2": 3.6, "RPBE": 1.5}, "spread_in_decades": 3.0}, {"celsius": 500, "log10_per_second": {"r²SCAN+rVV10": 3.3, "HSE06-D3(BJ)": 2.1, "rev-vdW-DF2": 4.7, "RPBE": 2.9}, "spread_in_decades": 2.6}]}, {"of": "Backwards from the path's end over the saddle.", "rates": [{"celsius": 300, "log10_per_second": {"r²SCAN+rVV10": 5.0, "HSE06-D3(BJ)": 4.8, "rev-vdW-DF2": 9.3, "RPBE": 7.2}, "spread_in_decades": 4.5}, {"celsius": 400, "log10_per_second": {"r²SCAN+rVV10": 6.2, "HSE06-D3(BJ)": 6.0, "rev-vdW-DF2": 9.8, "RPBE": 8.0}, "spread_in_decades": 3.8}, {"celsius": 500, "log10_per_second": {"r²SCAN+rVV10": 7.0, "HSE06-D3(BJ)": 6.9, "rev-vdW-DF2": 10.2, "RPBE": 8.7}, "spread_in_decades": 3.3}]}]}, "notes": ["The search met a form of the surface 0.04 eV below the one that it began from, and energies count from the lower. A state that doesn't share that form may be too high by about as much."], "states": {"about": "All of these are r²SCAN+rVV10's, unless a key names another method. An atom's number is its place in the cell, and a bonded neighbour is any atom within about 1.3 times the sum of the covalent radii, which at a saddle can be a mere contact. Energies count from the surface before the step, with any arriving gas far away. An imaginary wavenumber is from DFT's curvature along a direction that the optimiser's model gave, so its size is a lower limit. Stiff vibrations are the harmonic ones above 1300 cm⁻¹, of the atoms around the reacting bonds alone. Bader's charges are left out where their basins were doubtful, and on a slab with covalent bonds between like atoms, where their signs can mislead. Löwdin's are on another scale, and are too positive by the electrons that their orbitals miss, as their mean shows. Atoms' moments are Hirshfeld's. A slab's gap and edges are those of the whole thin slab at its k-points, surface states and underside included, so they aren't the material's own. Those points omit Γ, so they can overstate even the slab's gap, and serve only to compare states. The dipole is the whole cell's, and is positive where its positive end is on top.", "in_order": [{"state": "the surface before the step", "is": "a minimum", "energy_eV": 0.0, "lengths_Å": {"Cl147–Ge10": 3.64, "Si146–Ge7": 4.93, "Si146–Cl147": 2.08}, "stiff_vibrations_per_cm": [2216, 2234], "bonded_neighbours_Å": {"Ge7": "Ge19 2.44, Ge23 2.44, Ge8 2.52", "Ge10": "Ge22 2.44, Ge26 2.44, Ge9 2.54", "Si146": "H149 1.48, H148 1.48, Cl147 2.08, Ge11 2.37", "Cl147": "Si146 2.08"}, "loewdin_charges_e": {"Ge7": 0.2, "Ge10": 0.21, "Si146": 0.67, "Cl147": -0.26, "mean of all atoms": 0.03}, "gap_eV": {"r²SCAN+rVV10": 0.77, "HSE06-D3(BJ)": 1.13}, "band_edges_from_the_vacuum_eV": {"r²SCAN+rVV10": {"highest_filled": -5.26, "lowest_empty": -4.48}, "HSE06-D3(BJ)": {"highest_filled": -5.37, "lowest_empty": -4.24}}, "dipole_e_Å": -0.26}, {"state": "the path's start", "is": "a minimum", "energy_eV": 0.56, "lengths_Å": {"Cl147–Ge10": 3.66, "Si146–Ge7": 4.47, "Si146–Cl147": 2.08}, "other_bonds_since_the_reactants": "Ge3–Ge35 formed"}, {"state": "the saddle", "is": "a saddle", "energy_eV": 1.39, "lengths_Å": {"Cl147–Ge10": 2.44, "Si146–Ge7": 2.91, "Si146–Cl147": 2.54}, "angles_deg": {"Si146–Cl147–Ge10": 116, "Cl147–Si146–Ge7": 160}, "imaginary_wavenumber_per_cm": 191, "stiff_vibrations_per_cm": [2196, 2239], "bonded_neighbours_Å": {"Ge7": "Ge23 2.49, Ge19 2.50, Ge8 2.65, Si146 2.91", "Ge10": "Cl147 2.44, Ge26 2.45, Ge22 2.46, Ge9 2.68", "Si146": "H148 1.48, H149 1.48, Ge11 2.43, Ge7 2.91, Cl147 2.54", "Cl147": "Ge10 2.44, Si146 2.54"}, "loewdin_charges_e": {"Ge7": -0.09, "Ge10": 0.23, "Si146": 0.52, "Cl147": -0.24, "mean of all atoms": 0.03}, "gap_eV": {"r²SCAN+rVV10": 0.54, "HSE06-D3(BJ)": 0.8}, "dipole_e_Å": -0.36, "other_bonds_since_the_reactants": "Ge3–Ge35 formed"}, {"state": "the path's end", "is": "a minimum", "energy_eV": 0.49, "lengths_Å": {"Cl147–Ge10": 2.2, "Si146–Ge7": 2.45, "Si146–Cl147": 4.44}, "stiff_vibrations_per_cm": [2172, 2199], "bonded_neighbours_Å": {"Ge7": "Si146 2.45, Ge23 2.45, Ge8 2.51, Ge19 2.52", "Ge10": "Cl147 2.20, Ge26 2.46, Ge22 2.47, Ge9 2.54", "Si146": "H149 1.49, H148 1.49, Ge11 2.45, Ge7 2.45", "Cl147": "Ge10 2.20"}, "loewdin_charges_e": {"Ge7": -0.02, "Ge10": 0.3, "Si146": 0.4, "Cl147": -0.27, "mean of all atoms": 0.03}, "moments_muB": {"cell": 0.0, "Ge8": 0.53, "Ge9": -0.51}, "gap_eV": {"r²SCAN+rVV10": 0.54, "HSE06-D3(BJ)": 0.84}, "dipole_e_Å": -0.41}]}, "structures": {"about": "Positions in Å of the reacting groups and the atoms that hold them, with the vacuum along +z. The slab is periodic in its plane, so two bonded atoms may be printed a cell apart. The minima and saddles are r²SCAN+rVV10's.", "the path's start": "Ge7 8.66 4.14 15.74; Ge8 11.38 4.13 15.80; Ge9 0.63 8.02 15.76; Ge10 3.03 8.01 14.92; Ge11 8.77 8.01 15.27; Ge19 7.99 2.36 14.18; Ge22 3.93 5.89 14.12; Ge23 8.11 5.95 14.11; Ge26 3.91 10.14 14.13; Si146 7.89 8.19 17.47; Cl147 5.82 8.36 17.26; H148 8.15 7.00 18.31; H149 8.35 9.42 18.15", "the saddle": "Ge7 8.70 4.42 15.64; Ge8 11.34 4.17 15.79; Ge9 0.79 8.01 15.89; Ge10 3.37 8.01 15.18; Ge11 8.57 7.87 15.24; Ge19 7.94 2.46 14.29; Ge22 3.96 5.89 14.08; Ge23 8.19 5.96 13.75; Ge26 3.90 10.13 14.08; Si146 7.07 6.60 16.65; Cl147 5.07 8.13 16.94; H148 6.08 5.76 15.93; H149 7.12 6.41 18.12", "the path's end": "Ge7 8.81 4.28 15.38; Ge8 11.31 4.02 15.34; Ge9 0.82 8.00 15.37; Ge10 3.36 8.00 15.23; Ge11 8.77 7.75 15.36; Ge19 8.05 2.15 14.26; Ge22 3.94 5.87 14.13; Ge23 8.19 6.01 13.74; Ge26 3.89 10.14 14.12; Si146 8.04 6.01 16.94; Cl147 4.10 8.03 17.29; H148 6.55 6.00 16.91; H149 8.51 6.03 18.35"}, "notes_on_the_results": {"doubts": ["A further relaxation, which began with an unpaired electron on each lone dangling bond, lowered the path's end by 0.17 eV in r²SCAN+rVV10, and the values use that form. The way to it wasn't calculated, and any other state with two such bonds may be too high by about as much.", "The path's start lies 0.56 eV above the surface before the step. No path up to it was converged, so a higher saddle may lie there.", "By the path's start, Ge3–Ge35 formed too. The equation doesn't show that, and the energies include it."]}, "run_times": ["relaxations with the learned potential PET-MAD and D3(BJ) (149 atoms): 42 s on 8 vCPUs (Intel Xeon).", "r²SCAN+rVV10 relaxation in our DFT code, with the learned potential PET-MAD choosing the steps, 17 runs (149 to 151 atoms): 108 to 520 s each on 16 vCPUs (AMD EPYC, Intel Xeon).", "r²SCAN+rVV10 single point in our DFT code, with a search for lower electronic states, 18 runs (149 atoms): 204 to 941 s each on 16 vCPUs (AMD EPYC, Intel Xeon).", "search for the step's paths with the learned potential PET-MAD and D3(BJ) (149 atoms): 1,305 s on 16 vCPUs (AMD EPYC).", "r²SCAN+rVV10 search for saddles and their ends in our DFT code, with the learned potential PET-MAD choosing the steps (149 atoms): 3,874 s on 16 vCPUs (AMD EPYC).", "rev-vdW-DF2 single point in our DFT code, with a search for lower electronic states, 2 runs (149 atoms): 154 to 187 s each on 16 vCPUs (AMD EPYC).", "RPBE single point in our DFT code, with a search for lower electronic states, 2 runs (149 atoms): 185 to 346 s each on 16 vCPUs (AMD EPYC, Intel Xeon).", "HSE06-D3(BJ) single point in our DFT code, with a search for lower electronic states (149 atoms): 38 s on one H100.", "rev-vdW-DF2 single points on 2 structures in our DFT code, with a search for lower electronic states (149 atoms): 1,138 s on 16 vCPUs (Intel Xeon).", "RPBE single points on 2 structures in our DFT code, with a search for lower electronic states (149 atoms): 594 s on 16 vCPUs (Intel Xeon).", "HSE06-D3(BJ) single points on 2 structures in our DFT code, with a search for lower electronic states (149 atoms): 3,380 s on 32 vCPUs (Intel Xeon).", "r²SCAN+rVV10 force constants by finite differences in our DFT code, 3 runs (149 atoms): 1,856 to 6,522 s each on 16 vCPUs (AMD EPYC).", "search for the lowest product with the learned potential PET-MAD and D3(BJ) (149 atoms): 488 s on 16 vCPUs (AMD EPYC).", "a run of our DFT code that needed more memory (149 atoms): 525 s on 16 vCPUs (AMD EPYC).", "HSE06-D3(BJ) single point in our DFT code, with a search for lower electronic states (149 atoms): 3,176 s on 32 vCPUs (Intel Xeon)."]}